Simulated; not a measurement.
{"formula": "Fe3GaGe2", "space_group": "P6/mmm", "property": "magnetocrystalline anisotropy and orbital moments", "method": {"name": "r²SCAN with spin–orbit coupling, in the projected form, by second variation, summed by tetrahedra, without the spins' canting", "program": "dft", "known_error": "On 20 ferromagnetic metals in our tests, given their measured structures and orders, it had the measured easy direction for 16 and the anisotropy constant within a factor of two for 10, but another order can reverse its sign. r²SCAN has no unique form for spins that can tilt. On 60 random magnets with small cells, in the DFT code but with smearing, older PAW data and coarser k-meshes, the spin–orbit part in its multicollinear form, which we trust less, differed from the projected form's by a median of 21%, and had the other sign for 6."}, "notes": ["The anisotropy is for 0 K, and includes the dipolar energy. We haven't tested the orbital moments against measurements.", "The remaining notes are on the crystal's structure and ground state.", "r²SCAN puts the magnetic metals Cr, Fe and Co too low in energy beside many of their compounds, so one that has been made can seem unstable, most of all where that element is among its competing phases.", "r²SCAN can give a metal moments that are too large, or that the real one lacks, and can choose the wrong order."], "structure": {"cell": {"a": 4.986, "c": 4.05}, "sites": [["Fe", "3f", 0.5, 0, 0], ["Ga", "1a", 0, 0, 0], ["Ge", "2d", "1/3", "2/3", 0.5]], "relaxed_in": "r²SCAN", "starting_structure": "a calculated one, made by putting other elements into a structure from the Materials Project or the Crystallography Open Database and relaxing it with the learned potential PET-OMat"}, "values": {"anisotropy_constant_MJ_per_m3": -0.034, "anisotropy_energy_meV_per_magnetic_atom": -0.0062, "easy_plane_at_right_angles_to": "c", "direction_is_clear_of_the_k_point_error": false, "orbital_moments_μB": {"spins along c": {"Fe": 0.055, "Ga": 0.0}, "spins along a": {"Fe": 0.051, "Ga": -0.003}}}, "ground_state": {"method": "r²SCAN", "program": "dft", "energy_above_hull_meV_per_atom": 1, "magnetic_order": "antiferromagnetic"}, "notes_on_the_results": {"notes": ["In the calculated order, spins are parallel out to 2.49 Å, and opposed in all of the Fe–Fe pairs at 4.05 Å and in none at 4.32 Å. The real crystal's pattern can be another.", "Spin–orbit coupling is added to the collinear state by second variation. In r²SCAN the spin moments within atomic spheres are Fe ±2.26, Ga ±0.12 μB.", "The spins come out lying in the plane at right angles to c. Along c they cost 0.0062 meV per magnetic atom more, so K = −0.0341 MJ/m³, to within about 0.0260 from the k-points and how they are summed. K is too near its error, so which direction is easier isn't settled.", "In meV per magnetic atom, the energy along a less that along c is made of +0.081 from spin–orbit coupling in second variation with smearing, +0.003 from removing the smearing and −0.090 from the dipolar fields between the atoms (without a sample's shape). Half the change in each element's spin–orbit energy is Fe +0.170, Ga −0.016, Ge −0.074. That splits what two elements cause together equally between them, and would add up to the first part if second order were exact.", "Orbital moments are means over a site's atoms, projected on orthogonalised (Löwdin) atomic orbitals, in second variation, and positive where parallel to the atom's spin.", "The dipolar part is summed over the spin density of the run without spin–orbit coupling. It leaves out each atom's field on itself, taking an atom to be all the points that lie nearest to it.", "In its projected form, r²SCAN sees the spin density only along the direction that is being tested, so a tilt of the spins away from that direction has no exchange field. Symmetry lets the spins cant when they lie along some of these directions. The projected form leaves out the energy of that canting, which can exceed the whole anisotropy, and reverse its sign.", "The finest k-mesh has 2,560 points. The directions' energies are summed on it by tetrahedra, which have no smearing but converge more slowly with the k-mesh. The density, the spin and orbital moments and the elements' shares have a Gaussian smearing of 0.1 eV. The PAW data and the cutoff, of 561 eV, are the defaults of the DFT code."]}, "run_times": {"this_property": ["r²SCAN single point (12 atoms, 320 k-points, spin-polarised): 10 s on 4 vCPUs (Intel Xeon).", "NumPy and SciPy, dipolar sum over the spin density: 4 s on 4 vCPUs (Intel Xeon).", "r²SCAN single point with force-theorem magnetic anisotropy, continued from the converged state (12 atoms, 320 k-points, 2,560-point k-mesh for the non-self-consistent bands, spin-polarised): 2.5 min on 4 vCPUs (Intel Xeon).", "Together these used 11 vCPU-minutes."]}}